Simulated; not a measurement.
{"property": "formation energy and charge levels of a defect in a 2D semiconductor or insulator", "host": "monolayer WS₂ (2H)", "formula": "WS2", "defect": "an adatom of I", "symbol": "I_ad", "series": ["Adatoms on monolayer WS₂, with what is put in changing", "Monolayers with I as an adatom, with the host changing"], "method": "Plane-wave PAW DFT in our DFT code, on a free-standing monolayer that repeats only in its plane, with no symmetry and no vibrations. r²SCAN+rVV10 made 82 rough relaxations in a cell of 48 sites at one k-point, from different sites, remade bonds, random moves and net spins, and from the lowest neutral shapes among 120 relaxations in the learned potential PET-MAD and in another. r²SCAN+rVV10 relaxed the lowest few at each charge in the main cell of 108 sites at Γ, and HSE06, which has no dispersion here, relaxed the lowest few of those, and each charge's shape at the next. r²SCAN+rVV10 also tried HSE06's lowest. rev-vdW-DF2 relaxed only r²SCAN+rVV10's lowest, or failing that HSE06's. Each of these three functionals has its own lattice, which is held. Forces were brought under 0.025 eV/Å. The charges from −2 to +2 were tried. The screened hybrid is a single point on HSE06's structure. It is r²SCAN with a share of exact exchange that follows the sheet's calculated screening, from 7% at short range to 100% at long range. Spin–orbit coupling is only in the values that name it, which are single points with any moment along the normal. Each listed charge's lowest state in the main cell was tested by our DFT code's search for lower electronic states. A charged cell is corrected to a lone defect by our own form of the dielectric-slab correction (after Komsa and others, Phys. Rev. X 4, 031044), with r²SCAN+rVV10's static polarisabilities and the far atoms' potentials.", "lab_check_and_known_error": "This kind missed its lab check for levels, sites and ionisation energies, and passed it for the type of doping. The levels were measured by tunnelling in Mo and W dichalcogenides on substrates, while these sheets are free, and are themselves uncertain by 0.1 to 0.35 eV. With spin–orbit shifts added, HSE06's one-electron levels missed 21 measured depths by 0.30 eV on average (14% of the gap, against a mark of 10%), mostly by being shallower, and ordered 87% of clearly different pairs rightly. Its charge transition levels missed 12 by 0.29 eV (15%), the screened hybrid's by 0.27 (14%), and both ordered only 55% rightly. HSE06 had the measured type of doping in 24 of 26 cases, and the site, shape or spin in 10 of 14, some of them measured on thicker crystals, and two hosts' ionisation energies missed by 3% on average. Before doubtful measurements were set aside those were 25 of 29, 10 of 15 and, for three hosts, 6%. No formation energy was checked against a measurement. In r²SCAN+rVV10, and mostly in Mo and W dichalcogenides, a cell about twice as large moved formation energies and levels by 0.02 eV on average (under 1% of the mean energy or gap), though a shallow carrier's can move by 0.2. In that functional VASP repeated 49 formation energies to 0.02 eV on average (0.7% of their mean size), and 99 levels to under 0.01 eV (0.3% of the gap). In 59 cases from across this kind, a search with three times the starts found an HSE06 state that was over 0.1 eV lower (4% of a typical gap) at 10 of 195 charges, by up to 0.85 eV, though at none in a Mo or W dichalcogenide.", "definitions": "A defect counts as named while its guests stay near their sites and no other atom leaves its own by most of a bond. Other defects of the same atoms, such as swaps, weren't searched in full. Charge transition levels are thermodynamic, between the lowest shapes and spins found at each charge, and include the weakly screened energy of charging a sheet in vacuum. Of the band gaps, only the screened hybrid's and G₀W₀'s have that energy too, so a level just beyond another method's edge (a negative depth) can be inside a free sheet's gap. The screened hybrid's depths can be a few tenths of an eV too large, as its gap is mostly wider than G₀W₀'s and lacks spin–orbit coupling. A substrate or a dielectric would narrow the gap, and make donors and acceptors shallower. A carrier spreads over the cell if its mean weight on the outer half of the atoms is over 60% of that on all. A charge that is only such a carrier isn't counted, and a method that doesn't hold a charge has no value for its levels. A defect that is positive at mid-gap acts as a donor, and one that is negative as an acceptor, while a neutral one may still be a deep trap. There two charges are given where a level lies within 0.1 eV, and a neutral defect's spread carrier counts as given up. The screening length is 2π times the in-plane polarisability. One-electron levels are Kohn–Sham eigenvalues above that method's valence band, aligned by the far atoms with no charge correction. They're among the ten bands on either side of the last filled one, less those that spread over the cell. Without spin or spin–orbit coupling each holds two electrons. HSE06's solid reservoirs have r²SCAN+rVV10's cells, which are scaled to its own minimum unless they hold layers, chains or molecules. In a limit that is rich in one of the host's elements, the monolayer sets the other's, and no further compound is considered. A method in which the monolayer is unstable against its elements has no such limits. Heights count from the bent sheet, and nearest atoms are in Å from the defect's middle, with z along the normal. Moments are Hirshfeld's. A small v is a vacancy.", "notes": ["At the charge +2, r²SCAN+rVV10 didn't hold a further hole at the defect.", "At the charge -2, r²SCAN+rVV10 didn't hold a further electron at the defect."], "host_values": {"lattice_constants_Å": {"HSE06": [3.159], "r²SCAN+rVV10": [3.17], "rev-vdW-DF2": [3.173]}, "bonds_in_HSE06_Å": {"W–S": [2.4]}, "band_gap_eV": {"HSE06": 2.36, "screened hybrid": 2.93, "r²SCAN+rVV10": 1.97, "rev-vdW-DF2": 1.86, "r²SCAN+rVV10 with spin–orbit coupling": 1.71, "G₀W₀ from r²SCAN, on HSE06's structure": 2.7}, "valence_band_from_the_vacuum_eV": {"HSE06": -6.11, "screened hybrid": -6.43, "r²SCAN+rVV10": -5.95, "rev-vdW-DF2": -5.93, "r²SCAN+rVV10 with spin–orbit coupling": -5.72}, "static_screening_length_in_r²SCAN+rVV10_Å": 37.7, "formation_energy_eV_per_formula_unit": {"HSE06": -2.74, "r²SCAN+rVV10": -2.55, "rev-vdW-DF2": -2.49}}, "formation_energy_when_neutral_eV": {"from solid I (Cmce)": {"HSE06": 0.9, "r²SCAN+rVV10": 0.91, "rev-vdW-DF2": 0.9}}, "energy_released_as_the_free_neutral_atom_joins_the_sheet_eV": {"HSE06": 0.23, "r²SCAN+rVV10": 0.54, "rev-vdW-DF2": 0.62}, "charge_with_the_Fermi_level_at_mid_gap": {"HSE06": "0", "screened hybrid": "0", "r²SCAN+rVV10": "0", "rev-vdW-DF2": "0"}, "charges_stable_within_the_gap": {"HSE06": [0, -1], "screened hybrid": [1, 0, -1]}, "charge_transition_levels": [{"transition": "(+1/0)", "from_the_vacuum_eV": {"HSE06": -6.12, "screened hybrid": -6.14, "r²SCAN+rVV10": -6.07, "rev-vdW-DF2": -6.07, "r²SCAN+rVV10 with spin–orbit coupling": -6.08}, "above_the_valence_band_eV": {"HSE06": 0.0, "screened hybrid": 0.29, "r²SCAN+rVV10": -0.12, "rev-vdW-DF2": -0.14, "r²SCAN+rVV10 with spin–orbit coupling": -0.35}, "below_the_conduction_band_eV": {"HSE06": 2.36, "screened hybrid": 2.64, "r²SCAN+rVV10": 2.09, "rev-vdW-DF2": 2.01, "r²SCAN+rVV10 with spin–orbit coupling": 2.06}}, {"transition": "(0/-1)", "from_the_vacuum_eV": {"HSE06": -4.44, "screened hybrid": -4.49, "r²SCAN+rVV10": -4.54, "rev-vdW-DF2": -4.72, "r²SCAN+rVV10 with spin–orbit coupling": -4.51}, "above_the_valence_band_eV": {"HSE06": 1.67, "screened hybrid": 1.94, "r²SCAN+rVV10": 1.41, "rev-vdW-DF2": 1.21, "r²SCAN+rVV10 with spin–orbit coupling": 1.21}, "below_the_conduction_band_eV": {"HSE06": 0.69, "screened hybrid": 0.99, "r²SCAN+rVV10": 0.57, "rev-vdW-DF2": 0.66, "r²SCAN+rVV10 with spin–orbit coupling": 0.5}}], "agreement_of_the_methods": "HSE06, r²SCAN+rVV10 and rev-vdW-DF2 agree on the sign of the formation energy from the elements, and span 0.01 eV, or 1% of the largest. HSE06, screened hybrid, r²SCAN+rVV10 and rev-vdW-DF2 agree on its charge at mid-gap. From the vacuum, the 4 functionals' (+1/0) levels span 0.07 eV, or 3% of HSE06's gap. From the vacuum, the 4 functionals' (0/-1) levels span 0.28 eV, or 12% of HSE06's gap.", "states": [{"charge": 1, "method": "HSE06", "net_spin_μB": 0, "structure": "One I lies 2.32 Å beyond the sheet's outer plane of atoms, in line with a site of S along the normal, with 1 S at 2.40 Å.", "Bader_charges_e": ["I +0.26"], "one_electron_levels_in_the_gap_eV": {"HSE06": ["1.08: empty, 41% on I, 36% on S, 22% on W"], "r²SCAN+rVV10 with spin–orbit coupling": ["0.43 (×2): empty"]}, "charge_correction_eV": 0.89, "nearest_atoms": ["I 0.00 0.00 3.89", "S -0.01 0.00 1.49", "S 3.18 0.00 1.57", "S 1.59 -2.75 1.57", "S 1.58 2.76 1.57", "S -1.60 -2.75 1.57", "S -1.60 2.76 1.57", "S -3.19 0.00 1.57"]}, {"charge": 0, "method": "HSE06", "net_spin_μB": 1, "structure": "One I lies 2.94 Å beyond the sheet's outer plane of atoms, in line with a site of S along the normal, with 1 S at 2.96 Å.", "largest_moments_μB": ["I 0.72", "S 0.12"], "Bader_charges_e": ["I -0.13"], "one_electron_levels_in_the_gap_eV": {"HSE06": ["1.24: down, empty, 66% on I, 22% on S, 13% on W"], "r²SCAN+rVV10 with spin–orbit coupling": ["0.73: empty"]}, "nearest_atoms": ["I 0.00 0.00 4.50", "S -0.01 0.00 1.54", "S 3.15 0.00 1.56", "S 1.57 -2.74 1.56", "S 1.57 2.74 1.56", "S -1.59 -2.74 1.56", "S -1.59 2.74 1.56", "S -3.17 0.00 1.56"]}, {"charge": -1, "method": "HSE06", "net_spin_μB": 0, "structure": "One I lies 2.98 Å beyond the sheet's outer plane of atoms, in a hollow, with 3 S at 3.49 Å. No covalent bond's length joins the I to the sheet.", "Bader_charges_e": ["I -0.68"], "one_electron_levels_in_the_gap_eV": {"HSE06": ["1.18 (×2): filled, 92% on I, 6% on S", "1.24: filled, 76% on I, 15% on S, 9% on W"], "r²SCAN+rVV10 with spin–orbit coupling": ["0.27 (×2): filled", "1.09 (×4): filled"]}, "charge_correction_eV": 1.14, "nearest_atoms": ["I 0.00 0.00 4.55", "S 1.57 0.91 1.58", "S -0.01 -1.82 1.58", "S -1.58 0.91 1.58", "S 3.15 -1.83 1.57", "S -0.01 3.64 1.57", "S -3.16 -1.83 1.57"]}], "run_times": ["r²SCAN+rVV10 single point in our DFT code (48 atoms): 13 s on 4 vCPUs (AMD EPYC).", "r²SCAN+rVV10 rough relaxations of the search, up to eight in turn, in our DFT code, 17 runs (49 atoms): 38 to 8,417 s each on 4 vCPUs (AMD EPYC, Intel Xeon).", "relaxations with a learned potential, and not DFT (49 atoms): 5 s on one shared H100.", "relaxations with the learned potential PET-MAD, and not DFT (49 atoms): 151 s on 16 vCPUs (AMD EPYC).", "r²SCAN+rVV10 single point in our DFT code, 5 runs (108 to 109 atoms): 21 to 85 s each on 16 vCPUs (AMD EPYC, Intel Xeon).", "r²SCAN+rVV10 relaxation in our DFT code, 8 runs (109 atoms): 33 to 7,962 s each on 16 vCPUs (AMD EPYC, Intel Xeon).", "HSE06 single point in our DFT code (108 atoms): 15 s on one H200.", "HSE06 relaxation in our DFT code, 7 runs (109 atoms): 10 to 25 s each on one H200.", "HSE06 search for a lower electronic state in our DFT code, 3 runs (109 atoms): 25 to 34 s each on one H200.", "r²SCAN+rVV10 search for a lower electronic state in our DFT code, 3 runs (109 atoms): 125 to 255 s each on 16 vCPUs (AMD EPYC, Intel Xeon).", "screened hybrid single point in our DFT code (108 atoms): 20 s on one H200.", "screened hybrid single point with a search for a lower electronic state in our DFT code, 3 runs (109 atoms): 30 to 59 s each on one H200.", "rev-vdW-DF2 single point in our DFT code (108 atoms): 19 s on 16 vCPUs (AMD EPYC).", "rev-vdW-DF2 relaxation with a search for a lower electronic state in our DFT code, 3 runs (109 atoms): 42 to 120 s each on 16 vCPUs (AMD EPYC, Intel Xeon).", "r²SCAN+rVV10 spin–orbit single point in our DFT code (108 atoms): 9 s on one H200.", "r²SCAN+rVV10 spin–orbit single point with a search for a lower electronic state in our DFT code, 3 runs (109 atoms): 14 to 20 s each on one H200."]}